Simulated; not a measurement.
{"formula": "TlCeCuSe3", "space_group": "Cmcm", "property": "Bader charges", "method": {"name": "r²SCAN+rVV10, with Bader's analysis of the density", "program": "our DFT code", "known_error": "In our tests on over 100 crystals, our DFT code's and VASP's mean charges of an element differed by 0.01 e in the median, and by about 0.3 e at most, in perchlorates, where our DFT code's match a calculation with all the electrons."}, "notes": ["A Bader charge is not an oxidation state: in a salt it's usually smaller, and in an alloy it also counts how the atoms share the space.", "Our own script averages the atoms' charges, and gives any maximum of the density on a bond between two like atoms of a non-metal or metalloid to those atoms.", "The values leave out spin–orbit coupling.", "The remaining notes are on the crystal's structure and ground state.", "r²SCAN leaves the 4f electron of trivalent Ce at the Fermi level, which can make an insulator a metal. A partly filled 4f shell has several states in r²SCAN, and a calculation can end in one that is up to 0.1 eV per atom above the lowest.", "r²SCAN+rVV10 puts Cu's and Ag's filled d levels too high, so such a compound's gap is typically 0.6 to 1.1 eV too narrow, and can close."], "caution": "The crystal's structure or ground state is in some doubt; see the notes after the results.", "structure": {"cell": {"a": 4.109, "b": 14.154, "c": 10.736}, "sites": [["Tl", "4c", 0, 0.2521, 0.25], ["Ce", "4a", 0, 0, 0], ["Cu", "4c", 0, 0.5349, 0.25], ["Se", "4c", 0, 0.9346, 0.25], ["Se", "8f", 0, 0.3686, 0.564]], "relaxed_in": "r²SCAN+rVV10", "starting_structure": "a calculated one from the Alexandria database"}, "values": {"mean_charges_e": {"Tl": 0.62, "Ce": 1.8, "Cu": 0.34, "Se": -0.92}, "mean_basin_volumes_Å3": {"Tl": 29.5, "Ce": 19.1, "Cu": 14.3, "Se": 31.1}}, "ground_state": {"method": "r²SCAN+rVV10", "program": "our DFT code", "energy_above_hull_meV_per_atom": 0, "magnetic_order": "none"}, "notes_on_the_results": {"notes": ["The remaining notes are on the crystal's structure and ground state.", "Its Ce comes out tetravalent, with no moment, which is doubtful in a compound without N, O, F or Cl: in our tests Ce was trivalent in all 30 such compounds that had a gap and a measured structure, though most of their formulas ask for that. So the real crystal, if it exists, may have moments on Ce, and then a narrower gap or none, whatever the method's usual error."]}, "run_times": {"this_property": ["Our DFT code, r²SCAN+rVV10 single point with Bader charges (12 atoms, 144 k-points): 84 s on 4 vCPUs (Intel Xeon)."]}}